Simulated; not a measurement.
{"formula": "Ba2Gd2Si4O13", "space_group": "C2/c", "property": "phonon spectrum", "method": {"name": "harmonic phonons by finite displacements in r²SCAN", "program": "The DFT code for the forces and phonopy 4.13 for the interpolation, with our own scripts for the force constants and sums", "known_error": "In our tests of r²SCAN on magnetic insulators, mostly with a U, the highest optical frequency at Γ, without any longitudinal shift, was typically 1% from the measured one and at worst 35% (17 crystals), and the entropy, which lacks the spins' part, up to 22% too low (4)."}, "notes": ["The force constants are from frozen waves at 6 distinct wavevectors, on a superlattice that is at least 10 Å across.", "The LO–TO splitting is from Born charges and ε∞ found by perturbation theory with PBEsol, on the crystal as relaxed in PBEsol, so the longitudinal modes and the highest frequency are less sure than the rest.", "The optical frequencies at Γ are without the shift of the longitudinal modes.", "The sums over the modes are given whether or not the crystal survives to each temperature, and leave out anharmonicity, thermal expansion and the spins' part.", "An instability between the calculated wavevectors could be missed, as could a weak one to a uniform strain.", "The Debye temperature is that of a Debye spectrum with the same mean frequency, and can lie far from the usual one, which rests on the sound waves.", "The dispersion's lines are in the reciprocal axes of the conventional cell, and run from Γ up to the wave that doubles the primitive cell. A point with * is interpolated, which is least sure for the lowest branches, and can make a real mode imaginary. At ζ = 0 the longitudinal modes have their shift for that direction. Only the lowest and the highest modes are listed, and … stands for the rest.", "Wavevectors q are in the reciprocal axes of the conventional cell.", "The remaining notes are on the crystal's structure and ground state.", "The gap in r²SCAN is typically 20 to 30% too narrow, by our tests.", "r²SCAN can choose the wrong magnetic order, or give one to a crystal that really has none."], "caution": "The crystal's structure or ground state is in some doubt; see the notes after the results.", "values": {"has_imaginary_modes": false, "highest_frequency_cm-1": 1085, "optical_frequencies_at_gamma_cm-1": [53, 56, 59, 68, 73, 77, 82, 87, 91, 92, 95, 100, 101, 105, 111, 122, 123, 123, 124, 139, 151, 153, 154, 165, 167, 168, 169, 175, 177, 184, 184, 192, 198, 199, 200, 207, 209, 209, 212, 214, 219, 226, 238, 240, 250, 255, 258, 275, 276, 277, 284, 290, 309, 321, 323, 325, 332, 335, 341, 345, 349, 354, 354, 373, 380, 382, 389, 402, 417, 425, 435, 440, 445, 447, 449, 458, 460, 461, 465, 471, 483, 499, 501, 517, 519, 523, 547, 556, 558, 563, 565, 637, 637, 679, 690, 710, 713, 830, 838, 844, 844, 876, 879, 883, 886, 890, 904, 921, 930, 936, 945, 957, 957, 967, 969, 995, 1013, 1015, 1016, 1016, 1044, 1046, 1059], "highest_longitudinal_frequency_at_gamma_cm-1": 1085, "frequencies_at_zone_boundary_cm-1": {"q = (0, 0, 1/2)": [29, 29, 34, 34, 50, 50, 69, 69, 81, 81, 84, 84, 96, 96, 102, 102, 112, 112, 121, 121, 127, 127, 146, 146, 154, 154, 166, 166, 170, 170, 178, 178, 182, 182, 195, 195, 199, 199, 210, 210, 211, 211, 217, 217, 238, 238, 252, 252, 259, 259, 270, 270, 282, 282, 301, 301, 323, 323, 328, 328, 340, 340, 348, 348, 354, 354, 379, 379, 387, 387, 408, 408, 431, 431, 443, 443, 447, 447, 465, 465, 468, 468, 477, 477, 513, 513, 521, 521, 547, 547, 557, 557, 565, 565, 637, 637, 688, 688, 712, 712, 838, 838, 844, 844, 880, 880, 885, 885, 902, 902, 925, 925, 943, 943, 957, 957, 968, 968, 1012, 1012, 1016, 1016, 1044, 1044, 1059, 1059], "q = (1, 0, 0)": [57, 58, 69, 71, 75, 77, 79, 81, 84, 88, 90, 95, 96, 99, 105, 108, 116, 116, 118, 121, 129, 129, 134, 134, 146, 153, 156, 162, 170, 171, 174, 174, 177, 185, 193, 195, 199, 200, 205, 208, 215, 215, 222, 226, 235, 240, 242, 242, 242, 252, 275, 280, 285, 287, 306, 318, 329, 330, 330, 331, 335, 339, 350, 354, 358, 362, 380, 390, 392, 395, 408, 410, 417, 426, 439, 443, 447, 447, 454, 460, 460, 462, 482, 488, 489, 489, 514, 517, 519, 530, 554, 560, 564, 565, 640, 640, 679, 688, 708, 721, 833, 833, 837, 837, 877, 886, 900, 910, 910, 918, 926, 940, 951, 954, 955, 961, 973, 982, 996, 1010, 1013, 1019, 1023, 1024, 1054, 1066], "q = (1/2, 1/2, 0)": [59, 68, 70, 72, 78, 80, 85, 85, 86, 90, 90, 92, 98, 99, 102, 103, 105, 117, 118, 121, 123, 124, 139, 141, 146, 146, 148, 151, 160, 162, 171, 172, 176, 186, 196, 201, 204, 214, 215, 220, 220, 223, 225, 233, 238, 238, 243, 247, 253, 257, 269, 270, 274, 288, 289, 294, 316, 321, 324, 325, 334, 341, 343, 358, 367, 374, 376, 377, 380, 397, 397, 406, 425, 426, 436, 438, 449, 453, 455, 465, 469, 473, 483, 490, 495, 500, 503, 517, 518, 522, 550, 556, 556, 569, 644, 646, 676, 683, 704, 713, 832, 838, 842, 855, 882, 883, 890, 894, 905, 912, 923, 929, 932, 936, 956, 957, 976, 983, 988, 995, 1025, 1026, 1046, 1056, 1061, 1076], "q = (1/2, 1/2, 1/2)": [60, 68, 70, 72, 78, 82, 83, 84, 87, 88, 89, 93, 98, 100, 101, 104, 107, 114, 118, 118, 124, 132, 136, 142, 145, 146, 148, 152, 159, 161, 168, 172, 178, 189, 194, 200, 206, 216, 218, 218, 220, 221, 226, 229, 238, 239, 244, 245, 253, 255, 269, 272, 275, 287, 292, 293, 312, 321, 325, 325, 340, 341, 344, 355, 368, 373, 377, 377, 381, 386, 400, 410, 423, 429, 436, 439, 447, 448, 461, 464, 474, 476, 482, 484, 488, 504, 512, 513, 519, 519, 548, 555, 559, 569, 644, 647, 674, 684, 705, 713, 833, 837, 843, 855, 881, 886, 886, 897, 902, 916, 918, 929, 934, 934, 956, 956, 976, 983, 988, 995, 1025, 1025, 1048, 1050, 1069, 1072], "q = (1, 0, 1/2)": [60, 60, 66, 66, 78, 78, 80, 80, 86, 86, 90, 90, 98, 98, 106, 106, 116, 116, 122, 122, 124, 124, 135, 135, 153, 153, 159, 159, 171, 171, 175, 175, 178, 178, 193, 193, 198, 198, 207, 207, 217, 217, 225, 225, 232, 232, 242, 242, 252, 252, 276, 276, 288, 288, 311, 311, 329, 329, 330, 330, 340, 340, 349, 349, 361, 361, 391, 391, 391, 391, 403, 403, 423, 423, 446, 446, 447, 447, 454, 454, 460, 460, 477, 477, 501, 501, 517, 517, 518, 518, 558, 558, 565, 565, 640, 640, 683, 683, 715, 715, 833, 833, 837, 837, 881, 881, 906, 906, 912, 912, 934, 934, 954, 954, 955, 955, 978, 978, 1001, 1001, 1018, 1018, 1024, 1024, 1060, 1060]}, "dispersion_cm-1": {"(ζ, 0, 0)": {"ζ = 0": [0, 0, 0, 53, 56, 60, 68, 73, 77, 87, 91, 91, 92, 95, 100, 101, 105, "…", 1016, 1019, 1044, 1057, 1059], "ζ = 1/2*": [37, 39, 58, 63, 69, 70, 72, 78, 82, 88, 90, 92, 92, 97, 101, "…", 1018, 1022, 1028, 1055, 1067], "ζ = 1": [57, 58, 69, 71, 75, 77, 79, 81, 84, 88, 90, 95, 96, 99, 105, "…", 1019, 1023, 1024, 1054, 1066]}, "(0, ζ, 0)": {"ζ = 0": [0, 0, 0, 53, 56, 59, 68, 73, 77, 82, 89, 91, 91, 96, 100, 101, 105, "…", 1016, 1044, 1046, 1049, 1085], "ζ = 1/2*": [61, 68, 69, 73, 81, 82, 83, 85, 87, 88, 90, 92, 98, 98, 100, "…", 1026, 1046, 1057, 1060, 1075], "ζ = 1": [57, 58, 69, 71, 75, 77, 79, 81, 84, 88, 90, 95, 96, 99, 105, "…", 1019, 1023, 1024, 1054, 1066]}, "(0, 0, ζ)": {"ζ = 0": [0, 0, 0, 53, 56, 59, 68, 73, 77, 82, 87, 91, 91, 95, 100, 101, 111, "…", 1016, 1043, 1044, 1054, 1059], "ζ = 1/4*": [15, 17, 26, 43, 49, 62, 71, 74, 75, 81, 83, 89, 93, 95, 99, "…", 1016, 1043, 1044, 1056, 1060], "ζ = 1/2": [29, 29, 34, 34, 50, 50, 69, 69, 81, 81, 84, 84, 96, 96, 102, 102, 112, 112, 121, 121, 127, 127, 146, 146, 154, 154, 166, 166, 170, 170, "…", 968, 968, 1012, 1012, 1016, 1016, 1044, 1044, 1059, 1059]}}, "density_of_states": {"bin_width_cm-1": 100, "percent_of_modes": [11, 17, 15, 12, 12, 7, 3, 2, 6, 9, 5]}, "mean_frequency_cm-1": 432, "mean_frequency_by_element_cm-1": {"Ba": 100, "Gd": 137, "Si": 587, "O": 481}, "debye_temperature_of_the_mean_frequency_K": 828, "widest_gap_cm-1": 108, "branch_groups": [{"branches": 94, "range_cm-1": [0, 569], "kinetic_energy_percent": {"O": 61, "Si": 14, "Ba": 13, "Gd": 13}}, {"branches": 2, "range_cm-1": [637, 648], "kinetic_energy_percent": {"O": 62, "Si": 37}}, {"branches": 2, "range_cm-1": [671, 693], "kinetic_energy_percent": {"O": 57, "Si": 43}}, {"branches": 2, "range_cm-1": [702, 722], "kinetic_energy_percent": {"Si": 57, "O": 42}}, {"branches": 4, "range_cm-1": [830, 858], "kinetic_energy_percent": {"O": 76, "Si": 24}}, {"branches": 22, "range_cm-1": [876, 1085], "kinetic_energy_percent": {"O": 66, "Si": 33}}], "zero_point_energy_meV_per_atom": 80.3, "vibrational_free_energy_meV_per_atom": {"50 K": 80, "100 K": 78, "200 K": 69, "298 K": 53, "600 K": -30, "1000 K": -193}, "vibrational_entropy_J_per_K_mol_atoms": {"50 K": 1.6, "100 K": 5.3, "200 K": 12.7, "298 K": 19.0, "600 K": 33.0, "1000 K": 44.8}, "isochoric_heat_capacity_J_per_K_mol_atoms": {"50 K": 3.3, "100 K": 7.8, "200 K": 13.8, "298 K": 17.4, "600 K": 22.1, "1000 K": 23.8}, "isochoric_specific_heat_at_298_K_J_per_g_K": 0.401, "mean_on_site_force_constant_N_per_m": {"Ba": 99, "Gd": 230, "Si": 733, "O": 293}, "rms_displacement_along_one_axis_at_298_K_Å": {"Ba": 0.087, "Gd": 0.07, "Si": 0.068, "O": 0.089}, "rms_displacement_along_one_axis_at_0_K_Å": {"Ba": 0.037, "Gd": 0.031, "Si": 0.041, "O": 0.057}, "rms_displacement_by_axis_at_298_K_Å": {"Ba": {"a": 0.09, "b": 0.085, "c": 0.086}, "Gd": {"a": 0.069, "b": 0.073, "c": 0.067}, "Si": {"a": 0.07, "b": 0.066, "c": 0.067}, "O": {"a": 0.095, "b": 0.086, "c": 0.085}}}, "structure": {"cell": {"a": 12.919, "b": 5.228, "c": 17.552, "beta": 104.08}, "sites": [["Ba", "8f", 0.1627, 0.0036, 0.3331], ["Gd", "8f", 0.1144, 0.0108, 0.5845], ["Si", "8f", 0.0623, 0.4541, 0.1836], ["Si", "8f", 0.1186, 0.4667, 0.9566], ["O", "4e", 0, 0.3549, 0.25], ["O", "8f", 0.0188, 0.3566, 0.4004], ["O", "8f", 0.071, 0.178, 0.9622], ["O", "8f", 0.0813, 0.2445, 0.6892], ["O", "8f", 0.1572, 0.4006, 0.5411], ["O", "8f", 0.1647, 0.2727, 0.1932], ["O", "8f", 0.2063, 0.4579, 0.9043]], "relaxed_in": "r²SCAN", "starting_structure": "a measured one from the Crystallography Open Database"}, "ground_state": {"method": "r²SCAN", "program": "dft", "energy_above_hull_meV_per_atom": 0, "magnetic_order": "antiferromagnetic", "kind_of_order_is_decided_in_this_method": false}, "notes_on_the_results": {"notes": ["The zone's boundary is listed only where a wave doubles the cell. The softest mode there has 35% of its kinetic energy on Gd, 33% on Ba, 21% on O and 11% on Si, and moves the atoms mostly along a.", "The forces are those of its calculated antiferromagnetic order at 0 K.", "The remaining notes are on the crystal's structure and ground state.", "The magnetic order is undecided, since the lowest states are too close to rank with confidence."]}, "run_times": {"this_property": ["r²SCAN single point, 287 runs (spin-polarised): from 36 s (42 atoms, 40 k-points) to 5.9 min (84 atoms, 20 k-points) on 16 vCPUs, summing to 8.0 h.", "PBEsol single point, 2 runs (42 atoms, spin-polarised): 27 s (25 k-points) and 59 s (80 k-points) on 16 vCPUs (AMD EPYC).", "PBEsol relaxation (42 atoms, 25 k-points, spin-polarised, 6 steps): 39 s on 16 vCPUs (AMD EPYC).", "PBEsol single point with band energies, 2 runs (42 atoms, 80 k-points, spin-polarised): 78 s (bands at 27 k-points) and 99 s (bands at 49 k-points) on 16 vCPUs (AMD EPYC).", "PBEsol DFPT permittivity and Born charges with their ground state (42 atoms, 25 k-points, further k-points of its own for the field's response, spin-polarised): 2.0 min on 16 vCPUs (AMD EPYC).", "phonopy, phonon spectrum and thermal properties from given force constants (42 atoms): 24 s on 4 vCPUs (AMD EPYC).", "phonopy, phonon density of states from given force constants (42 atoms): 10 s on 4 vCPUs (AMD EPYC).", "phonopy, phonon dispersion from given force constants (42 atoms): 3 s on 4 vCPUs (AMD EPYC).", "Together these used 130 vCPU-hours."]}}